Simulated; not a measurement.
{"formula": "BaAu4Ga", "space_group": "C2/m", "property": "optical response and colour of a metal", "method": {"name": "r²SCAN", "program": "dft", "known_error": "In our tests on 21 metals, its reflectance near 633 nm missed the measured one by 4 percentage points in the median, but by 19 to 28 in copper, TiN and AuAl₂, and in an earlier test by 38 in VN."}, "notes": ["The spectrum is that of independent particles, without local fields or spin–orbit coupling. The free electrons' damping isn't calculated, but taken as 0.1 eV. The transitions between bands are smeared by 0.1 eV, and their lifetimes, which would smooth peaks and dips, are left out.", "A reflectance is a flat surface's at normal incidence, and the colour is that of its mirror reflection in daylight. They and ε are means over polarisations. The film is free-standing and has that mean ε, and the sunlight is AM1.5G. The sphere is far smaller than the wavelength, and a value for a range is a mean over photon energy.", "r²SCAN puts the filled d bands of Au too high, so any transitions from them begin too low, in a true metal by some tenths of an eV.", "The lowest plasmon is taken as the first energy at which ε₁ rises through zero with an ε₂ under 2, or under 5 if that zero is sharp."], "structure": {"cell": {"a": 10.578, "b": 7.329, "c": 7.382, "beta": 109.63}, "sites": [["Ba", "4i", 0.1732, 0, 0.7835], ["Au", "4g", 0, 0.2935, 0], ["Au", "4i", 0.1678, 0, 0.227], ["Au", "8j", 0.1126, 0.2959, 0.4264], ["Ga", "4i", 0.41, 0, 0.2486]], "relaxed_in": "r²SCAN", "starting_structure": "a calculated one from the Alexandria database"}, "values": {"unscreened_plasma_energy_of_free_electrons_eV": 3.89, "least_unscreened_plasma_energy_over_polarisations_eV": 3.62, "polarisation_of_plasmon_and_onset": "in the direction in which the crystal conducts best", "lowest_plasmon_eV": null, "interband_onset_eV": null, "reflectance_percent": {"450 nm": 58, "550 nm": 66, "633 nm": 67, "650 nm": 67}, "permittivity_at_633_nm": {"ε1": -10, "ε2": 16}, "interband_ε2": {"0.5 eV": 82, "0.75 eV": 59, "1 eV": 40, "1.25 eV": 31, "1.5 eV": 27, "2 eV": 15, "3 eV": 6.1, "5 eV": 5.5}, "plasmonic_quality_−ε1/ε2_at_633_nm": 0.65, "colour_CIELAB": {"L*": 85, "a*": -2, "b*": 7, "C*": 7}, "sunlight_absorbed_by_an_opaque_piece_percent": 33, "daylight_through_a_10_nm_film_percent": 31, "width_of_hyperbolic_range_eV": 0.0, "absorption_of_a_small_sphere_in_water_um2_per_um3": {"400 to 700 nm": 28, "700 to 1350 nm": 4.4}, "mean_interband_ε2_from_800_to_2500_nm": 45}, "ground_state": {"method": "r²SCAN", "program": "dft", "energy_above_hull_meV_per_atom": 60, "magnetic_order": "none"}, "notes_on_the_results": {"notes": ["The free electrons' plasma energy is 3.89 eV (4.3 at 25° from a, 3.7 at 45° from c and 3.6 along b). The plasmon is given for light polarised in the direction in which the crystal conducts best. That polarisation's ε₁ first rises through zero at 3.32 eV, but with an ε₂ of 4.5 that is too damped to count as a plasmon. With such a loss a zero counts only if its width is under a fifth of its energy, and this one's width is 1.91 eV. That polarisation has no plasmon up to 20 eV.", "For light polarised in the direction in which the crystal conducts best, the ε₂ of the transitions between bands is already over 1 at 0.3 eV, the lowest energy that is looked at, so no onset is given.", "At 633 nm, by axis, ε is −14 + 17i at 38° from c, −13 + 11i at 19° from a and −3.2 + 19i along b. Depending on the polarisation, the reflectance runs from 56 to 72%, a contrast of 16 points.", "The absorption of a small sphere of it in water has no strong, clear peak between 0.5 and 5 eV, but rises to 78 μm² per μm³ by 5 eV. The sphere's plasmon needs ε₁ near −3.5 and a small ε₂.", "From 3.30 eV to 4.93 eV, ε₁ is negative for one polarisation and positive for another, and that is the widest of several such stretches. But to count as hyperbolic it has to be larger in size than ε₂ in both, and no such range is 0.05 eV wide. Within that stretch it comes nearest at 3.80 eV, where ε is −1.8 + 6.0i along b and 1.6 + 5.2i at 11° from a."]}, "run_times": {"this_property": ["r²SCAN single point with independent-particle optics (12 atoms, 245 k-points, 186 bands, k·p interpolation between the k-points): 1.7 min on 16 vCPUs (Intel Xeon)."]}}